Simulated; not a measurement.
{"series": "On α-PdCl₂(110), one Pd atom takes one I after another", "what_changes": "their number", "about": "These values are gathered from the members' own records, and the series may have further members that aren't given here. A pair of members is compared in the methods that have both. The methods disagree on it if two put it in opposite orders, each by more than any stated margin, and it's otherwise too close to tell if one is within that margin. Signs are counted likewise. A percentage is null where the mean size is within the margin. Agreement between methods doesn't show that they're right.", "quantities": [{"quantity": "the energy to take up the last ligand from its acid, in eV", "methods_and_checks": ["A model of a step in thermal atomic layer etching. Materials and reagents are varied systematically, so this pair needn't be a known or workable etch. Each value is the energy of its equation's right side less the left, so a large positive one is a very unfavourable step. What isn't in square brackets is a gas. Each gas is the one written molecule, though some would condense or form dimers, as those of Al and Ga do strongly. Plane-wave PAW DFT, with no zero-point terms. Learned potentials proposed the structures, r²SCAN+rVV10 converged them, and any other method is a single point on those. RPBE has no dispersion term, so can put a state that dispersion binds, as it does a large adsorbed molecule, far too high. This sort missed our check against the temperatures at which chlorosilanes and TiCl₄ begin to etch fluoride powders, which tests only an order. Over 17 cases, the energy of an atom's whole removal from one flat face in r²SCAN+rVV10 put 28 of 38 like pairs (74%) in the measured order, where the mark was 75% and chance gives 50%. Those cases rest on seven slabs, and no other ligand or sort of surface was tested. With two or more ligands on the atom, one search alone can miss a far lower form. "], "members": [{"member": "1", "note": "[surface] + HI → [Pd with 1 I] + HCl.", "r²SCAN+rVV10": -0.59, "HSE06-D3(BJ)": -0.74, "rev-vdW-DF2": -0.59, "RPBE": -0.56}, {"member": "2", "note": "[Pd with 1 I] + HI → [Pd with 2 I] + HCl.", "r²SCAN+rVV10": -0.68, "HSE06-D3(BJ)": -0.83, "rev-vdW-DF2": -0.69, "RPBE": -0.67}], "agreement": {"margin": 0.03, "all methods but RPBE": {"on_each_member's_sign": {"agree": 2, "disagree": 0}, "on_each_pair's_order": {"agree": 1, "disagree": 0}}, "all methods": {"on_each_member's_sign": {"agree": 2, "disagree": 0}, "on_each_pair's_order": {"agree": 1, "disagree": 0}}, "HSE06-D3(BJ) against r²SCAN+rVV10": {"on_each_member's_sign": {"agree": 2, "disagree": 0}, "on_each_pair's_order": {"agree": 1, "disagree": 0}, "mean_difference": -0.15, "mean_absolute_difference_as_percent_of_the_mean_size": 23.6, "mean_absolute_difference_in_changes_between_members_as_percent_of_their_mean_size": 0.0}, "rev-vdW-DF2 against r²SCAN+rVV10": {"on_each_member's_sign": {"agree": 2, "disagree": 0}, "on_each_pair's_order": {"agree": 1, "disagree": 0}, "mean_difference": -0.005, "mean_absolute_difference_as_percent_of_the_mean_size": 0.8, "mean_absolute_difference_in_changes_between_members_as_percent_of_their_mean_size": 11.1}, "RPBE against r²SCAN+rVV10": {"on_each_member's_sign": {"agree": 2, "disagree": 0}, "on_each_pair's_order": {"agree": 1, "disagree": 0}, "mean_difference": 0.02, "mean_absolute_difference_as_percent_of_the_mean_size": 3.1, "mean_absolute_difference_in_changes_between_members_as_percent_of_their_mean_size": 22.2}}}, {"quantity": "the energy for the atom to leave with its ligands, in eV", "methods_and_checks": ["A model of a step in thermal atomic layer etching. Materials and reagents are varied systematically, so this pair needn't be a known or workable etch. Each value is the energy of its equation's right side less the left, so a large positive one is a very unfavourable step. What isn't in square brackets is a gas. Each gas is the one written molecule, though some would condense or form dimers, as those of Al and Ga do strongly. Plane-wave PAW DFT, with no zero-point terms. Learned potentials proposed the structures, r²SCAN+rVV10 converged them, and any other method is a single point on those. RPBE has no dispersion term, so can put a state that dispersion binds, as it does a large adsorbed molecule, far too high. This sort missed our check against the temperatures at which chlorosilanes and TiCl₄ begin to etch fluoride powders, which tests only an order. Over 17 cases, the energy of an atom's whole removal from one flat face in r²SCAN+rVV10 put 28 of 38 like pairs (74%) in the measured order, where the mark was 75% and chance gives 50%. Those cases rest on seven slabs, and no other ligand or sort of surface was tested. With two or more ligands on the atom, one search alone can miss a far lower form. "], "members": [{"member": "1", "note": "[Pd with 1 I] → [vacancy] + PdClI. In r²SCAN+rVV10 another spin of PdClI lies within 0.3 eV, which the other methods didn't calculate and may prefer. In r²SCAN+rVV10 the vacancy can heal by 1.3 eV.", "r²SCAN+rVV10": 5.24, "HSE06-D3(BJ)": 5.78, "rev-vdW-DF2": 4.62, "RPBE": 2.32}, {"member": "2", "note": "[Pd with 2 I] → [vacancy] + PdI₂. In r²SCAN+rVV10 another spin of PdI₂ lies within 0.3 eV, which the other methods didn't calculate and may prefer. In r²SCAN+rVV10 the vacancy can heal by 1.3 eV.", "r²SCAN+rVV10": 5.27, "HSE06-D3(BJ)": 5.73, "rev-vdW-DF2": 4.61, "RPBE": 2.33}], "agreement": {"margin": 0.03, "all methods but RPBE": {"on_each_member's_sign": {"agree": 2, "disagree": 0}, "on_each_pair's_order": {"agree": 0, "disagree": 0, "too_close_to_tell": 1}}, "all methods": {"on_each_member's_sign": {"agree": 2, "disagree": 0}, "on_each_pair's_order": {"agree": 0, "disagree": 0, "too_close_to_tell": 1}}, "HSE06-D3(BJ) against r²SCAN+rVV10": {"on_each_member's_sign": {"agree": 2, "disagree": 0}, "on_each_pair's_order": {"agree": 0, "disagree": 0, "too_close_to_tell": 1}, "mean_difference": 0.5, "mean_absolute_difference_as_percent_of_the_mean_size": 9.5, "mean_absolute_difference_in_changes_between_members_as_percent_of_their_mean_size": null}, "rev-vdW-DF2 against r²SCAN+rVV10": {"on_each_member's_sign": {"agree": 2, "disagree": 0}, "on_each_pair's_order": {"agree": 0, "disagree": 0, "too_close_to_tell": 1}, "mean_difference": -0.64, "mean_absolute_difference_as_percent_of_the_mean_size": 12.2, "mean_absolute_difference_in_changes_between_members_as_percent_of_their_mean_size": null}, "RPBE against r²SCAN+rVV10": {"on_each_member's_sign": {"agree": 2, "disagree": 0}, "on_each_pair's_order": {"agree": 0, "disagree": 0, "too_close_to_tell": 1}, "mean_difference": -2.93, "mean_absolute_difference_as_percent_of_the_mean_size": 55.8, "mean_absolute_difference_in_changes_between_members_as_percent_of_their_mean_size": null}}}, {"quantity": "the energy of the whole removal from this site, in eV", "methods_and_checks": ["A model of a step in thermal atomic layer etching. Materials and reagents are varied systematically, so this pair needn't be a known or workable etch. Each value is the energy of its equation's right side less the left, so a large positive one is a very unfavourable step. What isn't in square brackets is a gas. Each gas is the one written molecule, though some would condense or form dimers, as those of Al and Ga do strongly. Plane-wave PAW DFT, with no zero-point terms. Learned potentials proposed the structures, r²SCAN+rVV10 converged them, and any other method is a single point on those. RPBE has no dispersion term, so can put a state that dispersion binds, as it does a large adsorbed molecule, far too high. This sort missed our check against the temperatures at which chlorosilanes and TiCl₄ begin to etch fluoride powders, which tests only an order. Over 17 cases, the energy of an atom's whole removal from one flat face in r²SCAN+rVV10 put 28 of 38 like pairs (74%) in the measured order, where the mark was 75% and chance gives 50%. Those cases rest on seven slabs, and no other ligand or sort of surface was tested. With two or more ligands on the atom, one search alone can miss a far lower form. "], "members": [{"member": "1", "note": "[surface] + HI → [vacancy] + PdClI + HCl. In r²SCAN+rVV10 another spin of PdClI lies within 0.3 eV, which the other methods didn't calculate and may prefer. In r²SCAN+rVV10 the vacancy can heal by 1.3 eV.", "r²SCAN+rVV10": 4.65, "HSE06-D3(BJ)": 5.05, "rev-vdW-DF2": 4.02, "RPBE": 1.76}, {"member": "2", "note": "[surface] + 2 HI → [vacancy] + PdI₂ + 2 HCl. In r²SCAN+rVV10 another spin of PdI₂ lies within 0.3 eV, which the other methods didn't calculate and may prefer. In r²SCAN+rVV10 the vacancy can heal by 1.3 eV.", "r²SCAN+rVV10": 4.0, "HSE06-D3(BJ)": 4.16, "rev-vdW-DF2": 3.33, "RPBE": 1.1}], "agreement": {"margin": 0.03, "all methods but RPBE": {"on_each_member's_sign": {"agree": 2, "disagree": 0}, "on_each_pair's_order": {"agree": 1, "disagree": 0}}, "all methods": {"on_each_member's_sign": {"agree": 2, "disagree": 0}, "on_each_pair's_order": {"agree": 1, "disagree": 0}}, "HSE06-D3(BJ) against r²SCAN+rVV10": {"on_each_member's_sign": {"agree": 2, "disagree": 0}, "on_each_pair's_order": {"agree": 1, "disagree": 0}, "mean_difference": 0.28, "mean_absolute_difference_as_percent_of_the_mean_size": 6.5, "mean_absolute_difference_in_changes_between_members_as_percent_of_their_mean_size": 36.9}, "rev-vdW-DF2 against r²SCAN+rVV10": {"on_each_member's_sign": {"agree": 2, "disagree": 0}, "on_each_pair's_order": {"agree": 1, "disagree": 0}, "mean_difference": -0.65, "mean_absolute_difference_as_percent_of_the_mean_size": 15.0, "mean_absolute_difference_in_changes_between_members_as_percent_of_their_mean_size": 6.2}, "RPBE against r²SCAN+rVV10": {"on_each_member's_sign": {"agree": 2, "disagree": 0}, "on_each_pair's_order": {"agree": 1, "disagree": 0}, "mean_difference": -2.9, "mean_absolute_difference_as_percent_of_the_mean_size": 66.9, "mean_absolute_difference_in_changes_between_members_as_percent_of_their_mean_size": 1.5}}}, {"quantity": "the energy of the whole removal from the bulk crystal, in eV", "methods_and_checks": ["A model of a step in thermal atomic layer etching. Materials and reagents are varied systematically, so this pair needn't be a known or workable etch. Each value is the energy of its equation's right side less the left, so a large positive one is a very unfavourable step. What isn't in square brackets is a gas. Each gas is the one written molecule, though some would condense or form dimers, as those of Al and Ga do strongly. Plane-wave PAW DFT, with no zero-point terms. Learned potentials proposed the structures, r²SCAN+rVV10 converged them, and any other method is a single point on those. RPBE has no dispersion term, so can put a state that dispersion binds, as it does a large adsorbed molecule, far too high. This sort missed our check against the temperatures at which chlorosilanes and TiCl₄ begin to etch fluoride powders, which tests only an order. Over 17 cases, the energy of an atom's whole removal from one flat face in r²SCAN+rVV10 put 28 of 38 like pairs (74%) in the measured order, where the mark was 75% and chance gives 50%. Those cases rest on seven slabs, and no other ligand or sort of surface was tested. With two or more ligands on the atom, one search alone can miss a far lower form. "], "members": [{"member": "1", "note": "[Pd's share of the crystal] + HI → PdClI + HCl. In r²SCAN+rVV10 another spin of PdClI lies within 0.3 eV, which the other methods didn't calculate and may prefer.", "r²SCAN+rVV10": 2.36, "HSE06-D3(BJ)": 2.5, "rev-vdW-DF2": 2.09, "RPBE": 0.86}, {"member": "2", "note": "[Pd's share of the crystal] + 2 HI → PdI₂ + 2 HCl. In r²SCAN+rVV10 another spin of PdI₂ lies within 0.3 eV, which the other methods didn't calculate and may prefer.", "r²SCAN+rVV10": 1.71, "HSE06-D3(BJ)": 1.62, "rev-vdW-DF2": 1.4, "RPBE": 0.2}], "agreement": {"margin": 0.03, "all methods but RPBE": {"on_each_member's_sign": {"agree": 2, "disagree": 0}, "on_each_pair's_order": {"agree": 1, "disagree": 0}}, "all methods": {"on_each_member's_sign": {"agree": 2, "disagree": 0}, "on_each_pair's_order": {"agree": 1, "disagree": 0}}, "HSE06-D3(BJ) against r²SCAN+rVV10": {"on_each_member's_sign": {"agree": 2, "disagree": 0}, "on_each_pair's_order": {"agree": 1, "disagree": 0}, "mean_difference": 0.025, "mean_absolute_difference_as_percent_of_the_mean_size": 5.7, "mean_absolute_difference_in_changes_between_members_as_percent_of_their_mean_size": 35.4}, "rev-vdW-DF2 against r²SCAN+rVV10": {"on_each_member's_sign": {"agree": 2, "disagree": 0}, "on_each_pair's_order": {"agree": 1, "disagree": 0}, "mean_difference": -0.29, "mean_absolute_difference_as_percent_of_the_mean_size": 14.3, "mean_absolute_difference_in_changes_between_members_as_percent_of_their_mean_size": 6.2}, "RPBE against r²SCAN+rVV10": {"on_each_member's_sign": {"agree": 2, "disagree": 0}, "on_each_pair's_order": {"agree": 1, "disagree": 0}, "mean_difference": -1.5, "mean_absolute_difference_as_percent_of_the_mean_size": 74.0, "mean_absolute_difference_in_changes_between_members_as_percent_of_their_mean_size": 1.5}}}]}